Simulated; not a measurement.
{"formula": "NiTa2O6", "space_group": "P4_2/mnm", "property": "relaxed structure and formation energy", "method": {"name": "r²SCAN+U (U = 2.4 eV on Ni)", "program": "dft", "known_error": "On oxides and halides with a U in our tests, it missed measured formation enthalpies by 0.03 eV per atom and volumes by 1% on average. Its competing phases and elements may have used one too. Put on one zero, their energies agreed within 0.13 meV per atom in nine of ten, but about one magnetic run in fifty ended in another state."}, "notes": ["A learned potential took the relaxation's first steps, and DFT finished it. No distortion of lower symmetry was looked for, except any that an order of spins or orbitals brings, so the crystal may be unstable against one.", "The values with spin–orbit coupling rest on a further run, with no atom moved and the spins started along c. All the others leave it out.", "The hull is built from a list of measured and predicted phases of these elements, in the same method. Most of those were relaxed by a learned potential and then loosely by DFT, which in a few left the potential's cell as it was.", "The energies of the metals with a U, and of O₂, F₂ and Cl₂, each have a shift that is fitted to measured formation enthalpies.", "A label such as O1 counts that element's sites, in the structure's order.", "The formation energy is relative to Ni's fitted energy, bcc Ta and O₂'s fitted energy.", "Its gap is called direct or indirect in the zone of the magnetic cell, which is twice as large as the crystal's primitive cell and folds its bands.", "In our tests on oxides of divalent Mn or Ni, the gap in r²SCAN with a U was mostly too narrow, by up to 1.8 eV.", "r²SCAN+U can choose the wrong magnetic order, or give one to a crystal that really has none."], "values": {"formation_energy_eV_per_atom": -2.795, "energy_above_hull_meV_per_atom": 0, "band_gap_eV": 3.37, "gap_is_direct": false, "least_direct_gap_eV": 3.46, "density_g_per_cm3": 8.41, "volume_Å3_per_atom": 11.33, "magnetic_order": "antiferromagnetic", "kind_of_order_is_decided_in_this_method": true, "net_moment_μB_per_formula_unit": 0.0, "formation_energy_with_spin_orbit_eV_per_atom": -2.791, "band_gap_with_spin_orbit_eV": 3.37, "dimensions_of_bonding": 3, "is_polar": false, "nearest_neighbours_Å": {"Ta–O": 1.97, "Ni–O": 2.07}, "neighbours": {"Ni": "6 O (2 at 2.07 and 4 at 2.09 Å) [NiO₆ octahedron, angles 81 to 99°]", "Ta": "6 O (2 at 1.97 and 4 at 1.99 Å) [TaO₆ octahedron, angles 79 to 97°]", "O1": "2 Ta at 1.99 Å and 1 Ni at 2.07 Å", "O2": "2 Ta at 1.97 and 1.99 Å and 1 Ni at 2.09 Å"}, "shortest_distances_of_other_pairs_Å": {"Ni–Ta": 3.02, "Ta–Ta": 3.07}, "lowest_mixture_of_other_formulas": [{"formula": "Ta2O5", "space_group": "C2/c", "share_of_atoms": 0.778, "formation_energy_eV_per_atom": -3.196, "structure_is_by_analogy": true}, {"formula": "NiO", "space_group": "Fm-3m", "share_of_atoms": 0.222, "formation_energy_eV_per_atom": -1.234, "structure_is_from": "the Materials Project"}], "energy_above_that_mixture_meV_per_atom": -35}, "measured": ["Measured at an unlisted temperature: a = 4.722 Å and c = 9.150 Å (Müller-Buschbaum and Wichmann, Zeitschrift für anorganische und allgemeine Chemie, 1986; COD 2002356). The relaxed volume is 0.1% smaller. In the measured cell, the relaxed fractional coordinates put every atom within 0.02 Å of its measured place.", "The measured magnetic order is antiferromagnetic, k = (1/4, −1/4, 1/2), at 2 K, by neutron diffraction, on a powder (Law et al., arXiv:1401.2401, 2014).", "The measured ordered moment of its Ni atoms is 1.93 μB, at 2 K, by neutron diffraction, on a powder (Law et al., arXiv:1401.2401, 2014).", "The measured Néel temperature is 10.3 K, from the heat capacity, on a pressed powder (Law et al., arXiv:1401.2401, 2014).", "The measured direction of the moments is along [110], by neutron diffraction, on a powder (quoted by Law et al., arXiv:1401.2401, 2014).", "The measured Weiss temperature is −32 K, from the magnetic susceptibility, on a powder (Law et al., arXiv:1401.2401, 2014).", "A real order can be non-collinear, or repeat over a longer distance than any of the few arrangements that are calculated.", "An ordered moment that is measured by neutrons includes the orbital part, and in an antiferromagnet is lowered by zero-point fluctuations of the spins, while a calculated one is the spin within a sphere.", "Measured: volume 11.33 Å³/atom (diffraction)."], "structure": {"cell": {"a": 4.73, "c": 9.114}, "sites": [["Ni", "2a", 0, 0, 0], ["Ta", "4e", 0, 0, 0.3314], ["O", "4f", 0.31, 0.31, 0], ["O", "8j", 0.2971, 0.2971, 0.3255]], "relaxed_in": "r²SCAN+U (U = 2.4 eV on Ni)", "before_relaxation": {"source": "a measured one from the Crystallography Open Database", "space_group": "P4_2/mnm", "cell": {"a": 4.722, "c": 9.15}, "sites": [["Ni", "2a", 0, 0, 0], ["Ta", "4e", 0, 0, 0.3316], ["O", "4f", 0.307, 0.307, 0], ["O", "8j", 0.297, 0.297, 0.327]]}}, "notes_on_the_results": {"notes": ["Through its 6 O, Ni shares edges with 2 Ta, and corners with 8 Ta. Through its 6 O, Ta shares edges with 1 Ni and 1 Ta, and corners with 4 Ni and 4 Ta (Ta–O–Ta 135°).", "Learned potentials relaxed some other structures of this formula and put them higher, and DFT didn't calculate them. The nearest is in space group P-1, and is estimated to lie about 125 meV per atom higher.", "The relaxed crystal is itself among the listed phases, one from the Materials Project, and the Materials Project or the COD lists a sample in its space group.", "Occupations of the d shells' natural orbitals, out of 1 for each spin, with U = 2.4 eV on Ni: Ni, majority 1.00 × 3, 0.99 × 2 and minority 1.00 × 2, 0.99, 0.14, 0.13."]}, "run_times": {"relaxation_and_ground_state": ["r²SCAN+U single point, 9 runs: from 7 s (18 atoms, 75 k-points, light settings) to 1.9 min (18 atoms, 192 k-points, spin-polarised) on 4 vCPUs, summing to 4.7 min.", "r²SCAN+U single point (36 atoms, 32 k-points, spin-polarised, light settings): 9 s on 16 vCPUs (AMD EPYC).", "r²SCAN+U single point (36 atoms, 96 k-points, spin-polarised): 4 s on one H100 GPU.", "r²SCAN+U relaxation (18 atoms, 75 k-points, spin-polarised, 5 steps): 24 s on 4 vCPUs (Intel Xeon Platinum 8259CL).", "r²SCAN+U single point with band energies, 2 runs (36 atoms, 96 k-points, spin-polarised): 5 s (bands at 15 k-points) and 6 s (bands at 54 k-points) on one H100 GPU.", "r²SCAN+U single point with band energies (36 atoms, 24 k-points, bands at 13 k-points, spin-polarised): 29 s on 16 vCPUs (AMD EPYC).", "r²SCAN+U+SOC single point with band energies (36 atoms, 24 k-points, bands at 13 k-points): 19 s on one H100 GPU.", "Together these used 31 vCPU-minutes and 34 s of an H100."]}}